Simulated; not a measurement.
{"formula": "Cs3Te22", "space_group": "I4/m", "property": "Bader charges", "method": {"name": "r²SCAN+rVV10, with Bader's analysis of the density", "program": "our DFT code", "known_error": "In our tests on over 100 crystals, our DFT code's and VASP's mean charges of an element differed by 0.01 e in the median, and by about 0.3 e at most, in perchlorates, where our DFT code's match a calculation with all the electrons."}, "notes": ["Sites are numbered by element in the order of the structure's list, and are given only where an element's atoms differ by 0.05 e or more.", "A Bader charge is not an oxidation state: in a salt it's usually smaller, and in an alloy it also counts how the atoms share the space.", "Our own script averages the atoms' charges, and gives any maximum of the density on a bond between two like atoms of a non-metal or metalloid to those atoms.", "Electrons between the atoms, as in an electride, count as an atom's unless the density has a maximum there.", "The values leave out spin–orbit coupling."], "structure": {"cell": {"a": 9.53, "c": 20.587}, "sites": [["Cs", "2a", 0, 0, 0], ["Cs", "4e", 0, 0, 0.3251], ["Te", "4c", 0, 0.5, 0], ["Te", "8h", 0.3062, 0.3967, 0], ["Te", "16i", 0.1025, 0.2994, 0.1923], ["Te", "16i", 0.1387, 0.7125, 0.1158]], "relaxed_in": "r²SCAN+rVV10", "starting_structure": "a calculated one from the Materials Project"}, "values": {"mean_charges_e": {"Cs": 0.79, "Te": -0.11}, "charges_of_unlike_sites_e": {"Te1": -0.32, "Te2": -0.08, "Te3": -0.16, "Te4": -0.01}, "mean_basin_volumes_Å3": {"Cs": 38.2, "Te": 37.3}}, "ground_state": {"method": "r²SCAN+rVV10", "program": "our DFT code", "energy_above_hull_meV_per_atom": 12, "magnetic_order": "none"}, "run_times": {"this_property": ["Our DFT code, r²SCAN+rVV10 single point with Bader charges (25 atoms, 128 k-points): 60 s on 16 vCPUs (AMD EPYC)."]}}